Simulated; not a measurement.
{"formula": "Rh2PdPt9", "space_group": "P4/mmm", "property": "band gap", "method": {"name": "HSE06, without phonons or spin–orbit coupling", "program": "dft", "known_error": "In our tests HSE06 closed several narrow gaps, of up to 0.3 eV, and an optical one of 0.75 eV. A zero can also be false where the real crystal has a lower symmetry."}, "notes": ["The remaining notes are on the crystal's structure and ground state.", "r²SCAN can give a metal moments that are too large, or that the real one lacks, and can choose the wrong order."], "caution": "The crystal's structure or ground state is in some doubt; see the notes after the results.", "values": {"band_gap_eV": 0.0}, "structure": {"cell": {"a": 3.917, "c": 11.793}, "sites": [["Rh", "2g", 0, 0, 0.3326], ["Pd", "1a", 0, 0, 0], ["Pt", "1c", 0.5, 0.5, 0], ["Pt", "2e", 0, 0.5, 0.5], ["Pt", "2h", 0.5, 0.5, 0.3346], ["Pt", "4i", 0, 0.5, 0.1689]], "relaxed_in": "r²SCAN", "starting_structure": "a calculated one from the Alexandria database"}, "ground_state": {"method": "r²SCAN", "program": "dft", "energy_above_hull_meV_per_atom": 9, "band_gap_eV": 0.0, "magnetic_order": "ferromagnetic"}, "notes_on_the_results": {"notes": ["Neither spin has a gap at the Fermi level in HSE06.", "The remaining notes are on the crystal's structure and ground state.", "The ground state leaves out spin–orbit coupling, which is strong on Rh, and can change or remove the moments, and with them the order and any gap.", "A further run with spin–orbit coupling ended with markedly other moments than the ground state's, which may or may not be the coupling's doing."]}, "run_times": {"this_property": ["HSE06 single point with band energies (12 atoms, 147 k-points, bands at 11 k-points, spin-polarised): 2.5 min on 16 vCPUs (Intel Xeon).", "HSE06 single point (12 atoms, 147 k-points, spin-polarised): 1.8 min on 16 vCPUs (Intel Xeon).", "Together these used 69 vCPU-minutes."]}}